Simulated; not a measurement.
{"formula": "SmCo9Si4", "space_group": "I4/mcm", "property": "magnetic ground state among collinear orders", "method": {"name": "r²SCAN", "program": "our DFT code", "known_error": "On metals of V to Ni other than oxides and halides in our tests, it told rightly whether a magnet has a net moment or is an antiferromagnet in 82 of 96, made strong magnets' net moments 14% too large on average, and gave moments to 13 of 22 that have no magnetic order. Its competing phases and elements may have used any of our builds. Put on one zero, their energies agreed within 0.13 meV per atom in nine of ten, but about one magnetic run in fifty ended in another state."}, "notes": ["The moments are spins alone, and a site's is that within a sphere whose radius is about 0.4 of its atom's shortest bond.", "A label such as Co1 counts that element's sites, in the structure's order.", "The polarisation is averaged over about 0.1 eV.", "Moments that are too large can reverse the polarisation's sign, as they do in iron.", "Sm is calculated as trivalent, with its 4f electrons held in the core, so their moment and levels are left out. Its PAW file is pslibrary's, regenerated with an added f projector that was set by agreement with VASP.", "In our tests r²SCAN made most magnetic metals' net moments too large, a few by over half. A weak moment can be several times too large, and even a large one may not be real."], "caution": "Some of these results are doubtful; see the notes after them.", "values": {"magnetic_order_without_4f_moments": "ferromagnetic", "kind_of_order_is_decided_in_this_method": true, "net_moment_without_4f_moments_μB_per_formula_unit": 10.09, "magnetisation_without_4f_moments_T": 0.69, "site_moments_without_4f_moments_μB": {"Sm": -0.06, "Co1": 1.24, "Co2": 1.65, "Co3": 0.85, "Si": -0.05}, "spin_polarisation_at_fermi_level_percent_without_4f_moments": 53, "list_of_orders": [{"order": "parallel spins", "energy_meV_per_magnetic_atom": 0}, {"order": "spins opposed in none of the Co2–Co2 pairs at 2.26 Å, none of the Co1–Co2 pairs at 2.39 Å, half of the Co3–Co3 pairs at 2.55 Å and none of the Co2–Co2 pairs at 2.55 Å", "energy_meV_per_magnetic_atom": 11.9}, {"order": "spins opposed in none of the Co2–Co2 pairs at 2.26 Å, none of the Co1–Co2 pairs at 2.39 Å, all of the Co3–Co3 pairs at 2.55 Å and none of the Co2–Co2 pairs at 2.55 Å", "energy_meV_per_magnetic_atom": 23}, {"order": "spins opposed in all of the Co2–Co2 pairs at 2.26 Å, none of the Co1–Co2 pairs at 2.39 Å, none of the Co3–Co3 pairs at 2.55 Å and none of the Co2–Co2 pairs at 2.55 Å", "energy_meV_per_magnetic_atom": 121}]}, "structure": {"cell": {"a": 7.672, "c": 11.557}, "sites": [["Sm", "4a", 0, 0, 0.25], ["Co", "4d", 0, 0.5, 0], ["Co", "16k", 0.0682, 0.1964, 0], ["Co", "16l", 0.1288, 0.6288, 0.3197], ["Si", "16l", 0.1674, 0.6674, 0.1244]], "relaxed_in": "r²SCAN", "starting_structure": "a measured one from the Crystallography Open Database"}, "ground_state": {"method": "r²SCAN", "program": "our DFT code", "energy_above_hull_meV_per_atom": 0}, "notes_on_the_results": {"notes": ["By their coarse meshes of k-points, the list's energies can be several meV off.", "This is the lowest state found from 21 collinear starts. The list's distances and energies, per Co, are from rougher runs with fewer k-points, on the structure relaxed from parallel spins. With the two compared states relaxed and with the full k-points, the best other state of short period (spins opposed in none of the Co2–Co2 pairs at 2.26 Å, none of Co1–Co2 at 2.39 Å, all of Co3–Co3 at 2.55 Å and none of Co2–Co2 at 2.55 Å) lies 21 meV per Co higher. An order that turns over less often, as with two layers up and two down, or unevenly, as with one spin in four, lies closer to parallel spins, at +10.5 meV per Co with the full k-points, but isn't counted as the best other state. The list leaves out further states, from +24 up.", "The minority spin has a gap of 0.10 eV, with the Fermi level within 0.05 eV of its lower edge."]}}